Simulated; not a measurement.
{"formula": "CsYbS2", "space_group": "R-3m", "property": "relaxed structure and formation energy", "method": {"name": "r²SCAN+rVV10", "program": "our DFT code", "known_error": "On compounds with a large volume per atom in our tests, it missed measured formation enthalpies by 0.06 eV per atom and volumes by 1.7% on average."}, "notes": ["A learned potential took the relaxation's first steps, and DFT finished it. No distortion of lower symmetry was looked for, except any that an order of spins or orbitals brings, so the crystal may be unstable against one.", "The values with spin–orbit coupling rest on a further run, with no atom moved and the spins started along c. All the others leave it out. In our tests on six compounds, our DFT code and VASP differed by 0.01 eV per atom on average in the coupling's effect on the formation energy.", "The hull is built from a list of measured and predicted phases of these elements, in the same method. Most of those were relaxed by a learned potential and then loosely by DFT, which in a few left the potential's cell as it was.", "The formation energy is relative to bcc Cs, fcc Yb and orthorhombic S₈.", "r²SCAN binds trivalent Yb too weakly, by about 0.6 eV for each Yb atom beyond its usual error, and divalent YbCl₂ by 0.4, in our tests against measurement. It also puts Yb's filled 4f levels too high, which narrows the gap of a compound of divalent Yb or closes it.", "r²SCAN+rVV10 can give a metal moments that are too large, or that the real one lacks, and can choose the wrong order."], "caution": "Some of these results are doubtful; see the notes after them.", "values": {"formation_energy_eV_per_atom": -1.935, "energy_above_hull_meV_per_atom": 0, "cohesive_energy_eV_per_atom": 4.23, "band_gap_eV": 0.0, "states_at_fermi_level_per_eV_per_atom": 0.41, "unenhanced_sommerfeld_coefficient_mJ_per_K2_per_mol_of_atoms": 0.97, "density_g_per_cm3": 5.5, "volume_Å3_per_atom": 27.95, "magnetic_order": "antiferromagnetic", "kind_of_order_is_decided_in_this_method": true, "net_moment_μB_per_formula_unit": 0.0, "formation_energy_with_spin_orbit_eV_per_atom": -1.958, "band_gap_with_spin_orbit_eV": 0.0, "states_at_fermi_level_with_spin_orbit_per_eV_per_atom": 0.47, "dimensions_of_bonding": 3, "is_polar": false, "nearest_neighbours_Å": {"Yb–S": 2.73, "Cs–S": 3.45}, "neighbours": {"Cs": "6 S at 3.45 Å", "Yb": "6 S at 2.73 Å [YbS₆ octahedron, angles 84 to 96°]", "S": "3 Yb at 2.73 Å and 3 Cs at 3.45 Å"}, "lowest_mixture_of_other_formulas": [{"formula": "CsYb3S4", "space_group": "P6_3/mmc", "share_of_atoms": 0.667, "formation_energy_eV_per_atom": -2.295, "structure_is_by_analogy": true}, {"formula": "Cs2S2", "space_group": "Pbam", "share_of_atoms": 0.333, "formation_energy_eV_per_atom": -1.16, "structure_is_by_analogy": true}], "energy_above_that_mixture_meV_per_atom": -18}, "structure": {"cell": {"a": 4.036, "c": 23.775}, "sites": [["Cs", "3a", 0, 0, 0], ["Yb", "3b", 0, 0, 0.5], ["S", "6c", 0, 0, 0.2262]], "relaxed_in": "r²SCAN+rVV10", "before_relaxation": {"source": "a calculated one from the Materials Project", "space_group": "R-3m", "cell": {"a": 4.27, "c": 23.4}, "sites": [["Cs", "3a", 0, 0, 0], ["Yb", "3b", 0, 0, 0.5], ["S", "6c", 0, 0, 0.2265]]}}, "notes_on_the_results": {"notes": ["The states at the Fermi level are averaged over about 0.1 eV. Its bands overlap so little that this average may be what gives it most of them, so they and the Sommerfeld coefficient are only rough.", "Through its 6 S, Yb shares edges with 6 Yb. That count leaves out Cs.", "The Cs₂S₂ in the mixture lies 13 meV per atom below a measured form, which is in space group Immm (COD 1529661).", "Another structure of this formula, one from the Materials Project in space group P6_3/mmc, lies 3 meV per atom below the crystal, which counts as a tie, and has nearly the same volume.", "The relaxed crystal is itself among the listed phases, one from the Materials Project, and the Materials Project or the COD lists a sample in its space group.", "Any gap is under 0.05 eV, as the valence and conduction bands touch or nearly do.", "With an open 4f shell on Yb, the crystal may really have a gap: in our tests r²SCAN left none in NaYbS₂, to which HSE06 gave 2.2 eV."]}, "run_times": {"relaxation_and_ground_state": ["Our DFT code, r²SCAN+rVV10 single point, 9 runs: from 8 s (4 atoms, 400 k-points, light settings) to 29 s (8 atoms, 200 k-points, spin-polarised, light settings) on 4 vCPUs (AMD EPYC), summing to 3.0 min.", "Our DFT code, r²SCAN+rVV10 single point, 7 runs (spin-polarised): from 12 s (8 atoms, 100 k-points, light settings) to 4.8 min (16 atoms, 784 k-points) on 16 vCPUs (AMD EPYC), summing to 8.7 min.", "Our DFT code, r²SCAN+rVV10 relaxation, 3 runs (4 atoms, spin-polarised): from 48 s (392 k-points, 6 steps) to 1.9 min (2,646 k-points, 4 steps) on 16 vCPUs (AMD EPYC), summing to 4.5 min.", "Our DFT code, r²SCAN+rVV10 single point with band energies (8 atoms, 1,568 k-points, bands at 282 k-points, spin-polarised): 1.8 min on 16 vCPUs (AMD EPYC).", "Our DFT code, r²SCAN+rVV10 single point with density of states (8 atoms, 135 k-points, 1,080-point k-mesh for the density of states, spin-polarised): 32 s on 16 vCPUs (AMD EPYC).", "Our DFT code, r²SCAN+rVV10+SOC single point with density of states (8 atoms, 135 k-points, 1,080-point k-mesh for the density of states): 4.9 min on 16 vCPUs (AMD EPYC).", "Together these used 5.6 vCPU-hours."]}}